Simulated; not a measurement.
{"formula": "ScHf4In5", "space_group": "P4/mmm", "property": "electric field gradients and quadrupole couplings", "method": {"name": "r²SCAN", "program": "dft", "known_error": "In our tests on 74 crystals, none a known magnet or with a U, 83 quadrupole couplings lay typically 10% from the measured ones, but small ones can be far off, and in four salts with nearly degenerate d orbitals Fe's Mössbauer splittings were mostly 1.6 to 3 times too large."}, "notes": ["The gradients are for atoms at rest. Vzz is the tensor's principal value of largest size. A coupling is the size of eQVzz/h, for the isotope's tabulated quadrupole moment Q (Stone, IAEA, INDC(NDS)-0833, 2021). A site's number counts its element's sites in the structure's order.", "Spin–orbit coupling is left out, which can move the gradients at and beside Hf and In. In our tests it moved some heavy elements' by next to nothing, and Bi's in Bi₂Se₃ by over half.", "The gradients are those of the magnetic state, whose order, uneven filling of the orbitals or slight distortion can give a site a gradient or an asymmetry that the structure's symmetry forbids. Where it makes a site's atoms differ, the largest is given. An NQR line leaves out the hyperfine field of that order, which would split it.", "The remaining notes are on the crystal's structure and ground state.", "r²SCAN can give a metal moments that are too large, or that the real one lacks, and can choose the wrong order."], "caution": "Some of these results are doubtful; see the notes after them.", "values": {"sites": {"Sc": {"Vzz_1e21_V_per_m2": 1.17, "asymmetry": 0.0, "isotope": "45Sc", "quadrupole_coupling_size_MHz": 6.2, "highest_NQR_line_MHz": 1.33}, "Hf1": {"Vzz_1e21_V_per_m2": 15.3, "asymmetry": 0.0, "isotope": "177Hf", "quadrupole_coupling_size_MHz": 1248, "highest_NQR_line_MHz": 267}, "Hf2": {"Vzz_1e21_V_per_m2": 15.9, "asymmetry": 0.0, "isotope": "177Hf", "quadrupole_coupling_size_MHz": 1297, "highest_NQR_line_MHz": 278}, "In1": {"Vzz_1e21_V_per_m2": -14.3, "asymmetry": 0.0, "Vzz_axis": "along c", "isotope": "115In", "quadrupole_coupling_size_MHz": 267, "highest_NQR_line_MHz": 44.5}, "In2": {"Vzz_1e21_V_per_m2": -14.3, "asymmetry": 0.0, "Vzz_axis": "along c", "isotope": "115In", "quadrupole_coupling_size_MHz": 267, "highest_NQR_line_MHz": 44.4}, "In3": {"Vzz_1e21_V_per_m2": -13.9, "asymmetry": 0.0, "Vzz_axis": "along c", "isotope": "115In", "quadrupole_coupling_size_MHz": 259, "highest_NQR_line_MHz": 43.2}}}, "structure": {"cell": {"a": 3.112, "c": 22.193}, "sites": [["Sc", "1a", 0, 0, 0], ["Hf", "2g", 0, 0, 0.2013], ["Hf", "2g", 0, 0, 0.4001], ["In", "1d", 0.5, 0.5, 0.5], ["In", "2h", 0.5, 0.5, 0.101], ["In", "2h", 0.5, 0.5, 0.3007]], "relaxed_in": "r²SCAN", "starting_structure": "a calculated one from the Alexandria database"}, "ground_state": {"method": "r²SCAN", "program": "dft", "energy_above_hull_meV_per_atom": 0, "magnetic_order": "ferromagnetic", "kind_of_order_is_decided_in_this_method": false}, "notes_on_the_results": {"notes": ["By Löwdin's projections, In1's p orbital along the axis of Vzz holds 0.96 electrons, and the two across it 0.72 each on average; In2's p orbital along the axis of Vzz holds 1.00 electrons, and the two across it 0.73 each on average; In3's p orbital along the axis of Vzz holds 0.95 electrons, and the two across it 0.72 each on average. These counts move charge from anions to cations, so they compare only between sites with like neighbours, and to about 0.03 electron. In our tests such counts followed large changes of a gradient, but not always those of about 10%.", "At Sc, Hf1 and Hf2, a coarser mesh of k-points may change the gradient by up to a quarter, or by 0.04 × 10²¹ V/m² where it is small.", "The remaining notes are on the crystal's structure and ground state.", "The magnetic order is undecided, since the lowest states are too close to rank with confidence."]}, "run_times": {"this_property": ["r²SCAN single point with electric field gradients, 2 runs (10 atoms, spin-polarised): 53 s (800 k-points) and 2.1 min (2,028 k-points) on 16 vCPUs (AMD EPYC).", "r²SCAN single point (10 atoms, 484 k-points, spin-polarised): 34 s on 16 vCPUs (AMD EPYC).", "Together these used 58 vCPU-minutes."]}}